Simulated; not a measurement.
{"formula": "SrInGaF6", "space_group": "P312", "property": "spin–orbit splittings at the band edges", "method": {"name": "r²SCAN with spin–orbit coupling", "program": "dft", "known_error": "In our tests on 11 semiconductors with no atom heavier than tellurium, r²SCAN's split-off energies were typically 5% under the measured ones (in Carrier and Wei, arXiv:cond-mat/0403409), while its gaps are usually too narrow, and its spin splittings have had only one test against measurement (Sakano et al., arXiv:1205.3005)."}, "notes": ["The bands, and so the gap, were made self-consistent with spin–orbit coupling, with no atom moved.", "Coordinates of k are in the reciprocal axes of the conventional cell.", "The remaining notes are on the crystal's structure and ground state.", "The gap of a halide in r²SCAN is typically 25 to 35% too narrow, by our tests."], "structure": {"cell": {"a": 5.924, "c": 5.395}, "sites": [["Sr", "1a", 0, 0, 0], ["In", "1d", "1/3", "2/3", 0.5], ["Ga", "1e", "2/3", "1/3", 0], ["F", "6l", 0.3961, 0.0721, 0.8014]], "relaxed_in": "r²SCAN", "starting_structure": "a calculated one from the Alexandria database"}, "values": {"r²SCAN_gap_without_the_coupling_eV": 4.07, "r²SCAN_gap_with_the_coupling_eV": 4.05, "valence_top_at": "near k = (0.33, 0.33, 0.23)", "conduction_bottom_at": "A", "valence_spin_splitting_meV": 1, "conduction_spin_splitting_meV": 0, "conduction_spin_splitting_coefficient_α_eV_Å": "under 0.05"}, "ground_state": {"method": "r²SCAN", "program": "dft", "energy_above_hull_meV_per_atom": 114, "magnetic_order": "none"}, "notes_on_the_results": {"notes": ["Without the coupling, neither edge is a threefold level that lies clear of the other bands, so no split-off energy is given.", "Spins at the valence edge: the band's two branches lie 1.3 meV apart. The edge is a valley away from the k-points at which time reversal makes them meet, so it has no linear coefficient.", "Spins at the conduction edge: the band's two branches lie within 1 meV of each other. Near A they have no splitting that is linear in k, or one with a coefficient under 0.05 eV Å. The fit gives about 0.038, which is too small to be resolved here."]}, "run_times": {"this_property": ["r²SCAN+SOC single point with band energies (9 atoms, 80 k-points, with a search for the band edges over many further k-points): 14 s on 16 vCPUs (AMD EPYC)."]}}